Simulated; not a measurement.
{"material": "amorphous Ge₃₀Sb₁₅Se₃₇Te₁₈", "family": "infrared chalcogenide glasses", "design": {"base": "Se", "second": "Ge", "second_percent": 30, "third": "Sb", "third_percent": 15, "fourth": "Te", "fourth_percent": 18}, "nominal_atomic_percent": {"Ge": 30.0, "Sb": 15.0, "Se": 37.0, "Te": 18.0}, "method": "One cell of this glass, which learned potentials quenched from the melt and DFT then relaxed. One cell's values scatter about the glass's. The melts were cooled under a load, which was chosen to bring six trial glasses near their measured densities. So fast a quench leaves more disorder than a real glass has, and the composition may really crystallise or unmix. VASP then calculated the cells in r²SCAN+rVV10 at one k-point, without spin. A cell counts as relaxed if no force is over 0.15 eV/Å. A learned potential proposes how the ions follow a strain or a field, and directions in which it slides are pinned. That can leave one cell's modulus a fifth too high. The moduli are Voigt's averages, an upper bound. Neighbours are counted within 0.4 Å of the sum of their covalent radii but not across four-membered rings, and their means are over the atoms. The mean bond length averages each kind of bond's median. The formation energy is from the elements' crystals and molecules, whose runs had their own cutoff and k-meshes, with no correction. The electrons' responses are plain r²SCAN's. The spectrum is of independent electrons on a finer mesh, with the empty bands raised by HSE06's shift. Tauc's line is fitted where α is 100,000 to 400,000 per cm. The index is at 1550 nm, from that spectrum alone. The index leaves out the defects' absorption, below the Tauc gap or under 0.25 eV in r²SCAN. A nearly gapless cell's index can be a fifth from the others'.", "check_against_measurements": {"summary": "Against measurements on chalcogenide films and glasses, this method's mean error, and its root-mean-square error in a change, were: density 3% low and 4% (32 cases, and 1 with no value); Young's modulus 14% low and 20% (32 cases); index 7% high and 11% (18 cases); dielectric constant κ 4% high and 24% (8 cases, and 2 with no value); Tauc gap 22% low and 29% (27 cases). Over amorphous materials of all sorts, they were 1% high and 2% for 50 bond lengths, and 1% high and 13% for 53 coordination numbers. Between like materials the Tauc gap did no better than predicting no change. There were too few cases to judge dielectric constant κ. No formation energy or thermal conductivity was compared.", "properties": {"density": {"bar": "met", "least_change_taken_as_resolved": "10%"}, "Young's modulus": {"bar": "missed, with an error in a change of 20%, against a bar of 13% and 44% for predicting no change", "least_change_taken_as_resolved": "22%"}, "refractive index": {"bar": "missed, with an error in a change of 11%, against a bar of 3.5% and 22% for predicting no change", "least_change_taken_as_resolved": "13%"}, "mean bond length": {"bar": "missed, with an error in a change of 2.7% among films, against a bar of 2% and 22% for predicting no change", "least_change_taken_as_resolved": "4%"}, "mean coordination number": {"bar": "missed, with an error in a change of 13% (15% among films), against a bar of 10% and 69% for predicting no change", "least_change_taken_as_resolved": "17%"}}, "failed": {"Tauc gap, between like materials": "an error in a change of 29%, against a bar of 9% and 24% for predicting no change"}}, "atoms_in_the_cell": {"Ge": 29, "Sb": 14, "Se": 36, "Te": 18}, "density_g_per_cm3": 5.105, "youngs_modulus_gpa": 21.631, "mean_coordination": 2.784, "mean_bond_length_angstrom": 2.593, "formation_energy_ev_per_atom": -0.097, "static_dielectric_constant": 22.612, "refractive_index": 3.656, "tauc_gap_ev": 0.95, "bulk_modulus_gpa": 16.85, "shear_modulus_gpa": 8.41, "electronic_dielectric_constant": 11.643, "hse06_gap_between_levels_at_gamma_ev": 1.152, "failures": [], "structure_from_the_learned_potential": {"cubic_cell_side_angstrom": 14.24, "positions_angstrom": {"Ge": [[6.125, 8.778, 6.341], [3.868, 8.067, 12.085], [12.429, 14.05, 1.651], [9.182, 4.445, 11.229], [5.558, 12.855, 3.408], [9.473, 8.869, 4.221], [0.552, 9.583, 13.27], [6.982, 6.126, 4.172], [2.238, 10.723, 10.242], [11.034, 13.805, 8.009], [13.711, 3.533, 10.869], [12.248, 1.635, 5.805], [10.987, 11.237, 13.839], [4.14, 2.732, 7.459], [13.494, 4.451, 7.987], [5.92, 5.903, 0.608], [5.707, 11.047, 11.763], [5.701, 4.579, 12.75], [1.62, 12.605, 1.5], [8.09, 6.264, 1.898], [13.306, 4.441, 3.427], [10.418, 11.449, 11.203], [8.214, 12.461, 10.63], [12.38, 7.402, 5.522], [0.307, 7.881, 4.545], [3.417, 6.492, 5.859], [6.301, 4.046, 5.512], [6.852, 9.633, 1.802], [7.037, 2.904, 2.167]], "Sb": [[9.37, 13.434, 3.387], [2.307, 14.168, 10.708], [4.993, 13.236, 7.835], [2.975, 10.4, 2.232], [1.736, 4.712, 14.141], [0.957, 7.765, 8.852], [8.326, 7.657, 10.428], [10.292, 7.911, 1.79], [7.595, 0.305, 7.175], [13.644, 11.679, 4.594], [2.874, 3.766, 9.663], [12.507, 6.62, 12.026], [11.889, 2.653, 14.112], [4.331, 0.857, 2.544]], "Se": [[6.418, 1.011, 0.949], [1.813, 12.528, 8.772], [8.452, 0.389, 9.625], [9.234, 5.493, 9.123], [9.162, 6.407, 12.616], [7.352, 2.172, 4.396], [5.393, 11.573, 1.264], [5.149, 4.363, 2.268], [6.61, 11.021, 9.528], [11.96, 12.959, 10.044], [3.382, 11.561, 12.18], [11.581, 11.991, 2.935], [2.929, 0.054, 0.511], [1.67, 5.32, 7.843], [5.303, 6.715, 7.429], [13.961, 3.316, 5.712], [6.18, 8.982, 12.743], [12.472, 8.75, 13.54], [3.476, 9.018, 9.214], [13.127, 13.809, 6.618], [4.735, 0.545, 9.957], [1.113, 5.905, 3.588], [11.268, 9.507, 5.673], [8.354, 7.379, 5.81], [9.442, 12.555, 6.744], [3.891, 3.914, 5.299], [10.777, 1.971, 7.657], [8.909, 4.072, 1.294], [0.588, 13.713, 3.393], [0.071, 10.012, 10.836], [12.52, 6.756, 7.81], [3.674, 0.687, 6.337], [6.49, 3.204, 7.798], [9.043, 9.718, 0.309], [6.995, 12.794, 12.664], [11.315, 5.748, 4.229]], "Te": [[7.318, 2.774, 11.874], [0.717, 1.779, 9.126], [14.224, 9.572, 2.604], [3.611, 11.541, 4.728], [1.149, 6.242, 11.806], [1.686, 9.078, 6.408], [5.116, 6.012, 10.705], [9.814, 13.679, 0.496], [10.627, 9.243, 9.795], [5.05, 7.913, 3.95], [3.684, 2.97, 13.085], [11.178, 1.72, 3.449], [12.381, 5.365, 0.344], [14.074, 12.238, 13.873], [3.623, 7.11, 0.494], [0.235, 2.138, 13.157], [7.838, 10.903, 4.055], [11.082, 2.545, 11.344]]}}, "structure_relaxed_by_dft": {"cubic_cell_side_angstrom": 14.28, "positions_angstrom": {"Ge": [[6.349, 8.885, 6.41], [3.873, 8.043, 12.063], [12.423, 13.988, 1.523], [9.091, 4.358, 11.198], [5.382, 13.114, 3.433], [9.617, 9.052, 4.245], [0.489, 9.349, 13.126], [6.931, 6.194, 4.177], [2.164, 10.664, 10.212], [10.545, 13.808, 8.317], [13.66, 3.488, 11.134], [12.493, 1.427, 5.765], [10.89, 11.334, 13.991], [4.19, 2.636, 7.403], [13.635, 4.418, 7.963], [5.988, 5.969, 0.597], [5.607, 11.057, 11.718], [5.651, 4.552, 12.868], [1.713, 12.581, 1.114], [8.076, 6.499, 1.974], [13.508, 4.504, 3.4], [10.416, 11.395, 11.289], [8.206, 12.368, 10.676], [12.549, 7.529, 5.402], [0.447, 7.98, 4.444], [3.676, 6.513, 6.022], [6.822, 4.349, 6.08], [6.859, 9.748, 1.937], [7.047, 3.078, 2.447]], "Sb": [[9.534, 13.524, 3.465], [2.122, 14.087, 10.954], [4.72, 13.227, 7.994], [2.993, 10.423, 2.119], [1.708, 4.923, 0.013], [0.964, 7.711, 8.787], [8.233, 7.588, 10.34], [10.324, 8.04, 1.796], [7.23, 0.313, 7.18], [14.185, 12.052, 4.478], [2.896, 3.525, 9.599], [12.392, 6.578, 11.986], [11.664, 2.663, 14.189], [4.1, 0.988, 2.345]], "Se": [[6.423, 1.206, 1.127], [1.634, 12.573, 8.898], [8.51, 0.266, 9.54], [9.086, 5.377, 9.071], [9.116, 6.342, 12.541], [7.567, 2.343, 4.61], [5.455, 11.727, 1.335], [5.183, 4.581, 2.414], [6.601, 11.011, 9.501], [11.902, 12.937, 10.078], [3.243, 11.494, 12.212], [11.731, 12.072, 3.044], [3.18, 14.169, 0.147], [1.807, 5.233, 7.849], [5.568, 6.841, 7.605], [14.016, 3.311, 5.713], [6.148, 9.019, 12.734], [12.366, 8.762, 13.363], [3.518, 9.019, 9.229], [13.659, 13.794, 6.44], [4.529, 0.466, 10.133], [1.289, 5.896, 3.741], [11.497, 9.654, 5.621], [8.493, 7.546, 5.773], [9.641, 12.513, 6.626], [4.341, 4.014, 5.443], [11.054, 1.822, 7.657], [8.889, 4.255, 1.467], [0.667, 13.958, 2.84], [14.258, 9.897, 10.675], [12.679, 6.771, 7.694], [3.55, 0.626, 6.334], [6.427, 2.618, 8.272], [8.97, 9.786, 0.328], [6.888, 12.831, 12.622], [11.495, 5.869, 4.093]], "Te": [[7.346, 2.716, 12.176], [0.593, 1.758, 9.316], [0.091, 9.549, 2.408], [3.262, 11.738, 4.613], [1.06, 6.172, 11.813], [1.737, 9.132, 6.411], [5.12, 5.932, 10.774], [9.577, 13.665, 0.54], [10.546, 9.212, 9.772], [5.065, 8.088, 4.041], [3.578, 3.059, 13.368], [11.419, 1.706, 3.391], [12.224, 5.399, 0.292], [14.223, 12.106, 13.564], [3.64, 7.169, 0.491], [0.052, 2.11, 13.43], [7.917, 11.029, 4.114], [10.982, 2.438, 11.383]]}}, "run_times": ["melt and quench on a learned NEP in LAMMPS, and an anneal on PET-MAD-S 1.6, 6 runs (97 to 103 atoms): 1,098 to 1,188 s each on 4 vCPUs (AMD EPYC).", "r²SCAN+rVV10 relaxation in VASP, 6 runs (97 to 103 atoms): 519 to 1,189 s each on 16 vCPUs (AMD EPYC).", "r²SCAN response to a field in VASP, 4 runs (97 to 103 atoms): 1,110 to 5,992 s each on 16 vCPUs (AMD EPYC).", "r²SCAN+rVV10 force constants in VASP, 4 runs (97 to 103 atoms): 527 to 1,047 s each on 16 vCPUs (AMD EPYC, Intel Xeon).", "r²SCAN+rVV10 elastic constants in VASP, 5 runs (97 to 103 atoms): 610 to 1,090 s each on 16 vCPUs (AMD EPYC, Intel Xeon).", "HSE06 levels in VASP, 4 runs (97 to 103 atoms): 160 to 300 s each on 16 vCPUs (AMD EPYC, Intel Xeon).", "r²SCAN optical spectrum in VASP, 4 runs (97 to 103 atoms): 339 to 609 s each on 16 vCPUs (AMD EPYC).", "r²SCAN+rVV10 elastic constants in VASP, with no result: 1,395 s on 16 vCPUs (AMD EPYC)."]}